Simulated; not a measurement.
{"formula": "HoPSe4", "space_group": "P-1", "property": "electric field gradients and quadrupole couplings", "method": {"name": "r²SCAN+rVV10", "program": "our DFT code", "known_error": "In our tests on 74 crystals, 83 quadrupole couplings of various elements lay typically 10% from the measured ones, and within 25% four times in five, though small ones can be far off."}, "notes": ["The gradients are for atoms at rest. Vzz is the tensor's principal value of largest size. A site's number counts its element's sites in the structure's order.", "The remaining notes are on the crystal's structure and ground state.", "Ho is calculated as trivalent, with its 4f electrons held in the core, so their moment and levels are left out. Its PAW file is pslibrary's, regenerated with an added f projector that was set by agreement with VASP.", "The gap in r²SCAN+rVV10 is typically 20 to 30% too narrow, by our tests."], "values": {"sites": {"Ho": {"Vzz_1e21_V_per_m2": null}, "P": {"Vzz_1e21_V_per_m2": -1.55, "asymmetry": 0.42, "Vzz_axis": "towards a neighbouring Se"}, "Se1": {"Vzz_1e21_V_per_m2": 42.3, "asymmetry": 0.09}, "Se2": {"Vzz_1e21_V_per_m2": 43.4, "asymmetry": 0.07}, "Se3": {"Vzz_1e21_V_per_m2": 42.9, "asymmetry": 0.09}, "Se4": {"Vzz_1e21_V_per_m2": 46.1, "asymmetry": 0.12}}}, "structure": {"cell": {"a": 6.638, "b": 6.844, "c": 7.12, "alpha": 85.53, "beta": 87.93, "gamma": 83}, "sites": [["Ho", "2i", 0.2066, 0.2051, 0.0642], ["P", "2i", 0.3057, 0.7633, 0.7982], ["Se", "2i", 0.0837, 0.0295, 0.736], ["Se", "2i", 0.1119, 0.5263, 0.7617], ["Se", "2i", 0.3882, 0.7705, 0.0982], ["Se", "2i", 0.4263, 0.2578, 0.3846]], "relaxed_in": "r²SCAN+rVV10", "starting_structure": "a calculated one from the Open Quantum Materials Database"}, "ground_state": {"method": "r²SCAN+rVV10", "program": "our DFT code", "energy_above_hull_meV_per_atom": 0, "magnetic_order_without_4f_moments": "none"}, "notes_on_the_results": {"notes": ["In 10²¹ V/m², Vzz comes out as −7.56 (asymmetry 0.67) at Ho. That isn't given as a value, since the 4f electrons are frozen as a round shell, which leaves out their own gradient.", "By Löwdin's projections, P's p orbital along the axis of Vzz holds 1.00 electrons, and the two across it 0.98 each on average. These counts move charge from anions to cations, so they compare only between sites with like neighbours, and to about 0.03 electron. In our tests an imbalance of under 0.2 electron followed the gradient poorly."]}, "run_times": {"this_property": ["Our DFT code, r²SCAN+rVV10 single point with electric field gradients (12 atoms, 140 k-points): 22 s on 16 vCPUs (Intel Xeon).", "Our DFT code, r²SCAN+rVV10 single point (12 atoms, 140 k-points): 43 s on 16 vCPUs (Intel Xeon).", "Together these used 17 vCPU-minutes."]}}